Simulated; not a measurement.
{"step": "TiCl* → Ti* + Cl*", "face": "γ-TiAl(110)", "about": "Part of a network of reactions for the thermal atomic layer deposition of TiAl on itself. The slab was cut from the crystal at rev-vdW-DF2's lattice (a = 2.808, c = 4.064 Å), and is 8.4 Å thick, with its lowest 57% of atoms held and Al outermost. Its indices are those of the usual four-atom cell, whose a is √2 times that one. In rev-vdW-DF2 it had the lowest surface energy, by only 1 to 3%, of 8 endings of 5 low-index faces that aren't polar, each in its smallest cell, at chemical potentials midway between those of the film's equilibria with its two neighbouring solids. In rev-vdW-DF2's tests of this slab with Cl, CO and an adatom, a finer k-mesh than the energies' moved an energy of adsorption by up to 0.02 eV (1.3%), a wider cell (where the site was the same) by 0.02 eV (1.4%), and more held layers by 0.09 eV (6.0%), where the percentages are of those energies' mean size. The film is taken to be this form of the crystal, though it may grow in another, or be amorphous. The clean slab has no moment in rev-vdW-DF2, but r²SCAN+rVV10 has a magnetic state that is 5 meV an atom lower, which isn't used.", "method": "Plane-wave PAW DFT in our DFT code. rev-vdW-DF2 made the structures and vibrations, from starts that learned potentials proposed, and r²SCAN+rVV10, optB88-vdW and RPBE are single points on those structures. optB88-vdW is close kin to rev-vdW-DF2, so their agreement shows little, and RPBE has no dispersion, so it binds large fragments too weakly. A star marks what is adsorbed. Each fragment is alone in its cell on a clean face, where a film that grows is crowded and rough. Energies are electronic, with no zero-point energy unless they say so. The slab is Al48Ti36, with its lowest 48 atoms held, in a cell of 1.37 nm² by 25 Å, with a dipole correction. Its k-mesh is 2×2 shifted for structures and 3×3 for energies, which are extrapolated from a Gaussian smearing of 0.2 eV. Each energy had a search for lower electronic states. rev-vdW-DF2's also tested for a magnet, and the other methods have spin only where it found one. Wavenumbers are with the slab held still, so by the reduced mass the stretch of a bond to one of its atoms is too low, by up to about half where that atom is much the lighter. Reactants and products are each at their lowest found, and apart, from runs that aren't among those timed here. Atoms count as bonded within 1.22 times the sum of their covalent radii plus 0.1 Å, and hollows of different stacking aren't told apart.", "search": "The learned potential PET-MAD began 18 scans and 40 guesses with the bonds half made, and refined the lowest, which it also tried at 24 other places. Another learned potential climbed from 32 copies of the lowest tops. DFT tried 4 of the lowest paths, and a lower one may exist. Moves between sites and conformers are taken to be faster than the step. One calculator jumped between all these structures, which is the likely cause of any warning on its trajectory's energy.", "known_errors": ["Against 15 barriers of small molecules on Ru, Rh, Ir and NiAl, derived from measurements (three are those of functionals that match molecular beams, one of them RPBE), the mean absolute error was 0.41 eV (46% of the mean size) in rev-vdW-DF2, 0.50 (55%) in r²SCAN+rVV10, 0.35 (39%) in optB88-vdW and 0.16 (18%) in RPBE. On average rev-vdW-DF2 put the 7 from the gas 0.56 eV (77%) too low, the 5 splittings on the surface 0.29 eV (31%) too low and the 3 recombinations 0.28 eV (22%) too high. In rev-vdW-DF2, 29 differences between them of over 0.2 eV (0.87 on average) were 58% off, and 86% had the right sign. So rev-vdW-DF2 missed our pass mark (0.2 eV and 25%, with differences under 50% off and 85% right in sign). RPBE met it. Trends between faces are barely tested. No measured case had a halogen, a precursor or a large ligand, or was on Mo or a silicide.", "In all 26 whole reactions that were checked against tabulated enthalpies (of metal halides, carbonyls and RuO₄), all four methods put the way from the gaseous precursor to the film too far uphill, by a mean 1.6 to 1.9 eV a molecule (47% to 57% of the mean size). Their spread doesn't show this error, and how it's shared among the steps is unknown.", "A random 162 steps were searched again on PET-MAD alone, about three times as hard and from another seed. In rev-vdW-DF2 its top was over 0.1 eV lower (about 14% of a typical barrier) in 24, and that much higher in 11. Only 10 of the lower ones were converged saddles that lead to the products, and those were at most 0.5 eV lower.", "As a test of the program alone, VASP made r²SCAN+rVV10 single points on the same structures for 1099 steps of smaller fragments without spin. Its barriers differed from our DFT code's by a mean 0.004 eV (0.6% of their mean size), and by at most 0.03."], "outcome": "The top is a saddle that was converged on DFT's forces, with a negative curvature along its mode. DFT relaxations from its two sides gave the structures before and after it. Those could stop at 0.05 eV/Å, so either may be a shelf and no true minimum.", "top_above_the_reactants_eV": {"rev-vdW-DF2": 0.96, "r²SCAN+rVV10": 1.1, "optB88-vdW": 0.96, "RPBE": 1.03, "range": "0.14 eV, 14% of their mean size (0.14 eV without RPBE)"}, "reaction_energy_eV": {"rev-vdW-DF2": 0.88, "r²SCAN+rVV10": 1.01, "optB88-vdW": 0.9, "RPBE": 1.01, "range": "0.13 eV, 14% of their mean size (0.13 eV without RPBE)", "signs": "agree"}, "rates": {"about": "By transition-state theory, at kT/h over the highest in free energy of the top and the two sides, with no tunnelling, diffusion or count of equivalent paths. Where two fragments meet, a constant is per site, and is to be multiplied by both coverages. The adsorbate's atoms vibrate harmonically on a rigid slab, with imaginary modes and those under 50 cm⁻¹ raised to that, which understates the entropy of what is loosely bound.", "°C": [200, 300, 400], "forward": {"rev-vdW-DF2_zero_point_change_to_the_top_eV": -0.01, "rev-vdW-DF2_prefactor_over_the_top_at_300_°C_per_s": "1.6e+12", "log10_rate_constant_per_s": {"rev-vdW-DF2": [2.1, 3.9, 5.1], "r²SCAN+rVV10": [0.6, 2.6, 4.0], "optB88-vdW": [2.1, 3.9, 5.1], "RPBE": [1.4, 3.3, 4.6], "range": [1.5, 1.3, 1.1], "range_without_RPBE": [1.5, 1.3, 1.1]}}, "backward": {"rev-vdW-DF2_zero_point_change_to_the_top_eV": -0.01, "rev-vdW-DF2_prefactor_over_the_top_at_300_°C_per_s": "3.5e+12", "log10_rate_constant_per_s": {"rev-vdW-DF2": [11.8, 11.9, 12.0], "r²SCAN+rVV10": [11.7, 11.8, 11.9], "optB88-vdW": [12.0, 12.1, 12.2], "RPBE": [12.4, 12.4, 12.5], "range": [0.7, 0.6, 0.6], "range_without_RPBE": [0.3, 0.3, 0.3]}}}, "in_rev-vdW-DF2": {"apart": {"TiCl*": "Ti to 4 Al and 1 Ti", "Ti*": "Ti to 4 Al and 1 Ti", "Cl*": "Cl to 2 Al"}, "along_the_path": {"before": {"eV_against_the_top_on_the_structures_mesh": -0.94, "parting_Ti1–Cl2_Å": 2.36, "bonded": "Ti to 4 Al and 1 Ti; Cl to 1 Al"}, "top": {"eV_against_the_top_on_the_structures_mesh": 0.0, "parting_Ti1–Cl2_Å": 3.87, "bonded": "Ti to 4 Al and 1 Ti; Cl to 2 Al"}, "after": {"eV_against_the_top_on_the_structures_mesh": -0.08, "parting_Ti1–Cl2_Å": 4.86, "bonded": "Ti to 4 Al and 1 Ti; Cl to 1 Al"}}, "at_the_top": {"bonds_to_the_slab_Å": {"Ti1–Ti(s)": [2.45], "Ti1–Al(s)": [2.74, 2.75, 2.76, 2.77], "Cl2–Al(s)": [2.29, 2.84]}, "bader_charge_e": -0.31, "bader_charges_e": {"Ti1": 0.53, "Cl2": -0.85}, "work_function_eV": {"clean": 4.29, "with_it": 4.29}, "d_band_centre_of_the_bonded_atoms_when_clean_eV": 1.13, "moment_of_the_cell_μB": 0.58, "largest_move_of_a_slab_atom_Å": 0.15, "wavenumbers_cm-1": "44i 49 121 186 188 224", "structure_Å": "Ti1 0.00 0.00 1.06; Cl2 1.91 3.17 2.19; Ti(s) 0.02 0.01 -1.39; Al(s) -2.12 1.42 0.02; Al(s) 2.15 1.38 0.00; Al(s) 2.14 -1.40 0.03; Al(s) -2.13 -1.38 0.03; Al(s) 2.05 4.22 0.15"}}, "doubts": ["Some of these results are doubtful; see the notes after them."], "notes_on_the_results": {"doubts": ["TiCl* has a moment, but r²SCAN+rVV10 would make the whole slab a magnet. So that method ran without spin, and its energy includes rev-vdW-DF2's change with spin, of -0.03 eV.", "Ti* has a moment, but r²SCAN+rVV10 would make the whole slab a magnet. So that method ran without spin, and its energy includes rev-vdW-DF2's change with spin, of -0.03 eV.", "The top has a moment, but r²SCAN+rVV10 would make the whole slab a magnet. So that method ran without spin, and its energy includes rev-vdW-DF2's change with spin, of -0.05 eV.", "The top has a moment in RPBE that differs from rev-vdW-DF2's by over 2 μB, so that energy may include the slab's own magnetism."]}, "run_times": ["a search for a fragment's poses with the learned potential PET-MAD (86 atoms): 164 s on 16 vCPUs (Intel Xeon).", "a search for a step's saddles with the learned potential PET-MAD (86 atoms): 669 s on 16 vCPUs (Intel Xeon).", "rev-vdW-DF2 search for a saddle and its ends in our DFT code, with the learned potential PET-MAD choosing the steps, 2 runs (86 atoms): 516 to 1,236 s each on 16 vCPUs (AMD EPYC).", "rev-vdW-DF2 relaxation of a slab in our DFT code (84 atoms): 24 s on 16 vCPUs (AMD EPYC).", "rev-vdW-DF2 single point on a slab in our DFT code, with a search for lower electronic states, 4 runs (84 to 86 atoms): 22 to 260 s each on 16 vCPUs (AMD EPYC).", "r²SCAN+rVV10 single point on a slab in our DFT code, with a search for lower electronic states, 2 runs (84 to 86 atoms): 85 to 129 s each on 16 vCPUs (AMD EPYC).", "optB88-vdW single point on a slab in our DFT code, with a search for lower electronic states, 2 runs (84 to 86 atoms): 35 to 220 s each on 16 vCPUs (AMD EPYC).", "RPBE single point on a slab in our DFT code, with a search for lower electronic states, 2 runs (84 to 86 atoms): 26 to 221 s each on 16 vCPUs (AMD EPYC).", "searches for saddles and their ends with a learned potential, and not DFT (86 atoms): 17 s on one shared H100.", "rev-vdW-DF2 force constants of an adsorbate by finite differences in our DFT code (86 atoms): 795 s on 16 vCPUs (Intel Xeon)."]}